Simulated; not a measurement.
{"formula": "Sc2CrB6", "space_group": "Pbam", "property": "magnetic ground state among collinear orders", "method": {"name": "r²SCAN", "program": "dft", "known_error": "On metals of V to Ni other than oxides and halides in our tests, it told rightly whether a magnet has a net moment or is an antiferromagnet in 82 of 96, made strong magnets' net moments 14% too large on average, and gave moments to 13 of 22 that have no magnetic order."}, "notes": ["The moments are spins alone, and a site's is that within a sphere whose radius is about 0.4 of its atom's shortest bond.", "A label such as Sc1 counts that element's sites, in the structure's order.", "r²SCAN puts the magnetic metals Cr, Fe and Co too low in energy beside many of their compounds, so one that has been made can seem unstable, most of all where that element is among its competing phases.", "r²SCAN can give a metal moments that are too large, or that the real one lacks, and can choose the wrong order."], "caution": "Some of these results are doubtful; see the notes after them.", "values": {"magnetic_order": "antiferromagnetic", "kind_of_order_is_decided_in_this_method": false, "net_moment_μB_per_formula_unit": 0.0, "site_moments_μB": {"Sc1": [0.04, -0.04, 0.0], "Cr": [1.58, -1.58]}, "list_of_orders": [{"order": "the ground state's order (spins opposed in none of the Cr–Cr pairs at 3.38 Å, half at 4.71 Å and all at 4.74 Å)", "energy_meV_per_magnetic_atom": -2.9}, {"order": "parallel spins", "energy_meV_per_magnetic_atom": 0}, {"order": "spins opposed in none of the Cr–Cr pairs at 3.38 Å, none at 4.71 Å and all at 4.74 Å", "energy_meV_per_magnetic_atom": 8.4}, {"order": "spins opposed in half of the Cr–Cr pairs at 3.38 Å, none at 4.71 Å and none at 4.74 Å", "energy_meV_per_magnetic_atom": 16.1}, {"order": "spins opposed in all of the Cr–Cr pairs at 3.38 Å, none at 4.71 Å and none at 4.74 Å", "energy_meV_per_magnetic_atom": 51}]}, "structure": {"cell": {"a": 8.892, "b": 11.168, "c": 3.38}, "sites": [["Sc", "4g", 0.0572, 0.1299, 0], ["Sc", "4g", 0.1779, 0.4146, 0], ["Cr", "4g", 0.1405, 0.6804, 0], ["B", "4h", 0.0197, 0.2884, 0.5], ["B", "4h", 0.0533, 0.5653, 0.5], ["B", "4h", 0.0991, 0.9727, 0.5], ["B", "4h", 0.1306, 0.8172, 0.5], ["B", "4h", 0.2056, 0.237, 0.5], ["B", "4h", 0.2485, 0.0796, 0.5]], "relaxed_in": "r²SCAN", "starting_structure": "a measured one from the Crystallography Open Database"}, "ground_state": {"method": "r²SCAN", "program": "dft", "energy_above_hull_meV_per_atom": 1}, "notes_on_the_results": {"notes": ["By their coarse meshes of k-points, the list's energies can be several meV off.", "The magnetic order is undecided, since the lowest states are too close to rank with confidence. One of them has a net moment of 1.5 μB per formula unit, and the values are for another. Spins are parallel out to 3.38 Å, and opposed in half of the Cr–Cr pairs at 4.71 Å and in all at 4.74 Å.", "This is the lowest state found from 19 collinear starts. The list's distances and energies, per Cr, are from rougher runs with fewer k-points, on the structure relaxed from parallel spins. With the two compared states relaxed and with the full k-points, this state lies 3.6 meV per Cr below parallel spins. The list leaves out further states, from +17.4 up."]}}